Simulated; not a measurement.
{"formula": "Ba3SnS5", "space_group": "I4/mcm", "property": "infrared spectrum", "method": {"name": "r²SCAN+rVV10, from the harmonic vibrations at Γ and the Born charges, with the response to a field in r²SCAN", "program": "dft", "known_error": "In our tests of r²SCAN on 200 measured infrared and Raman lines of 41 crystals, half of the frequencies were within 1.6% and nine in ten within 7%, soft ones worst, but no intensity was compared with a measurement."}, "notes": ["By symmetry, the optical modes are 3A1g + 2B1g + 4B2g + 6Eg, seen in Raman spectra alone; 5A2u + 8Eu, seen in infrared spectra alone; and 2A1u + 3A2g + 3B1u + B2u, seen in neither.", "Only a few kinds of bond are examined in naming a mode's motion, so it may also stretch others.", "The lines are at their harmonic, transverse frequencies, and a negative one is imaginary. Stability away from Γ wasn't calculated. Intensities are areas, averaged over directions and for a mole of the formula as it's written. A relative one has the largest as 100, and is null where symmetry forbids the line. Brackets give the direction of the field that is absorbed. Only the main shares of the kinetic energy are given.", "The values leave out spin–orbit coupling.", "The remaining notes are on the crystal's structure and ground state.", "The gap in r²SCAN+rVV10 is typically 20 to 30% too narrow, by our tests."], "caution": "Some of these results are doubtful; see the notes after them.", "values": {"infrared_active_lines": 13, "strongest_line_cm-1": null, "as_calculated_for_the_unstable_structure": {"strongest_line_cm-1": 387, "its_intensity_km_per_mol": 625, "total_intensity_km_per_mol": 3200, "highest_polar_longitudinal_frequency_cm-1": 423, "lines": [{"frequency_cm-1": -30, "symmetry": "A2u (∥ c)", "relative_intensity": 27, "raman_active": false, "kinetic_energy": "Ba 68%, S 28%"}, {"frequency_cm-1": 32, "symmetry": "A2g", "relative_intensity": null, "raman_active": false, "kinetic_energy": "Ba 97%"}, {"frequency_cm-1": 55, "symmetry": "Eg", "relative_intensity": null, "raman_active": true, "kinetic_energy": "Ba 48%, Sn 38%"}, {"frequency_cm-1": 61, "symmetry": "Eg", "relative_intensity": null, "raman_active": true, "kinetic_energy": "Ba 97%"}, {"frequency_cm-1": 67, "symmetry": "Eu (⊥ c)", "relative_intensity": 7, "raman_active": false, "kinetic_energy": "Ba 87%"}, {"frequency_cm-1": 68, "symmetry": "B1g", "relative_intensity": null, "raman_active": true, "kinetic_energy": "Ba 100%"}, {"frequency_cm-1": 69, "symmetry": "A1u", "relative_intensity": null, "raman_active": false, "kinetic_energy": "S 100%"}, {"frequency_cm-1": 72, "symmetry": "Eu (⊥ c)", "relative_intensity": 0, "raman_active": false, "kinetic_energy": "Ba 65%, S 31%"}, {"frequency_cm-1": 78, "symmetry": "B2u", "relative_intensity": null, "raman_active": false, "kinetic_energy": "S 100%", "motion": "turns SnS₄ groups"}, {"frequency_cm-1": 84, "symmetry": "B1u", "relative_intensity": null, "raman_active": false, "kinetic_energy": "Ba 97%"}, {"frequency_cm-1": 85, "symmetry": "A2g", "relative_intensity": null, "raman_active": false, "kinetic_energy": "S 97%", "motion": "turns SnS₄ groups"}, {"frequency_cm-1": 89, "symmetry": "B2g", "relative_intensity": null, "raman_active": true, "kinetic_energy": "Ba 42%, Sn 41%, S 17%"}, {"frequency_cm-1": 90, "symmetry": "Eu (⊥ c)", "relative_intensity": 26, "raman_active": false, "kinetic_energy": "S 57%, Ba 24%, Sn 19%"}, {"frequency_cm-1": 103, "symmetry": "A1g", "relative_intensity": null, "raman_active": true, "kinetic_energy": "Ba 100%"}, {"frequency_cm-1": 105, "symmetry": "Eg", "relative_intensity": null, "raman_active": true, "kinetic_energy": "S 90%"}, {"frequency_cm-1": 108, "symmetry": "B1g", "relative_intensity": null, "raman_active": true, "kinetic_energy": "S 100%", "motion": "bends SnS₄ groups"}, {"frequency_cm-1": 110, "symmetry": "A2g", "relative_intensity": null, "raman_active": false, "kinetic_energy": "Ba 99%"}, {"frequency_cm-1": 111, "symmetry": "A2u (∥ c)", "relative_intensity": 27, "raman_active": false, "kinetic_energy": "S 67%, Ba 19%"}, {"frequency_cm-1": 111, "symmetry": "Eu (⊥ c)", "relative_intensity": 78, "raman_active": false, "kinetic_energy": "Ba 49%, S 49%"}, {"frequency_cm-1": 112, "symmetry": "Eg", "relative_intensity": null, "raman_active": true, "kinetic_energy": "Ba 40%, S 33%, Sn 27%"}, {"frequency_cm-1": 126, "symmetry": "A2u (∥ c)", "relative_intensity": 46, "raman_active": false, "kinetic_energy": "S 48%, Ba 41%"}, {"frequency_cm-1": 139, "symmetry": "Eu (⊥ c)", "relative_intensity": 30, "raman_active": false, "kinetic_energy": "S 51%, Sn 40%", "motion": "bends SnS₄ groups"}, {"frequency_cm-1": 144, "symmetry": "B1u", "relative_intensity": null, "raman_active": false, "kinetic_energy": "S 98%", "motion": "bends SnS₄ groups"}, {"frequency_cm-1": 148, "symmetry": "B2g", "relative_intensity": null, "raman_active": true, "kinetic_energy": "Ba 58%, Sn 29%"}, {"frequency_cm-1": 161, "symmetry": "A1u", "relative_intensity": null, "raman_active": false, "kinetic_energy": "S 100%", "motion": "bends SnS₄ groups"}, {"frequency_cm-1": 170, "symmetry": "A2u (∥ c)", "relative_intensity": 7, "raman_active": false, "kinetic_energy": "S 55%, Sn 33%", "motion": "bends SnS₄ groups"}, {"frequency_cm-1": 170, "symmetry": "Eg", "relative_intensity": null, "raman_active": true, "kinetic_energy": "S 80%, Sn 15%", "motion": "bends SnS₄ groups"}, {"frequency_cm-1": 187, "symmetry": "Eu (⊥ c)", "relative_intensity": 81, "raman_active": false, "kinetic_energy": "S 94%"}, {"frequency_cm-1": 189, "symmetry": "B2g", "relative_intensity": null, "raman_active": true, "kinetic_energy": "S 88%", "motion": "bends SnS₄ groups"}, {"frequency_cm-1": 191, "symmetry": "A1g", "relative_intensity": null, "raman_active": true, "kinetic_energy": "S 100%", "motion": "bends SnS₄ groups"}, {"frequency_cm-1": 212, "symmetry": "Eu (⊥ c)", "relative_intensity": 6, "raman_active": false, "kinetic_energy": "S 98%"}, {"frequency_cm-1": 381, "symmetry": "Eg", "relative_intensity": null, "raman_active": true, "kinetic_energy": "S 81%, Sn 19%", "motion": "stretches Sn–S antisymmetrically"}, {"frequency_cm-1": 387, "symmetry": "Eu (⊥ c)", "relative_intensity": 100, "raman_active": false, "kinetic_energy": "S 84%, Sn 16%", "motion": "stretches Sn–S antisymmetrically"}, {"frequency_cm-1": 392, "symmetry": "A1g", "relative_intensity": null, "raman_active": true, "kinetic_energy": "S 100%", "motion": "stretches Sn–S symmetrically"}, {"frequency_cm-1": 394, "symmetry": "B1u", "relative_intensity": null, "raman_active": false, "kinetic_energy": "S 100%", "motion": "stretches Sn–S symmetrically"}, {"frequency_cm-1": 397, "symmetry": "A2u (∥ c)", "relative_intensity": 78, "raman_active": false, "kinetic_energy": "S 79%, Sn 21%", "motion": "stretches Sn–S antisymmetrically"}, {"frequency_cm-1": 399, "symmetry": "B2g", "relative_intensity": null, "raman_active": true, "kinetic_energy": "S 81%, Sn 19%", "motion": "stretches Sn–S antisymmetrically"}]}}, "structure": {"cell": {"a": 8.392, "c": 14.447}, "sites": [["Ba", "4a", 0, 0, 0.25], ["Ba", "8h", 0.1612, 0.6612, 0], ["Sn", "4b", 0, 0.5, 0.25], ["S", "4c", 0, 0, 0], ["S", "16l", 0.1548, 0.6548, 0.3527]], "relaxed_in": "r²SCAN+rVV10", "starting_structure": "a calculated one from the Materials Project"}, "ground_state": {"method": "r²SCAN+rVV10", "program": "dft", "energy_above_hull_meV_per_atom": 22, "magnetic_order": "none"}, "notes_on_the_results": {"notes": ["The second strongest line, at 187 cm⁻¹, is 81% as strong as the strongest, so a small error could make them change places. No line or strength counts as a value, since the structure is unstable.", "The Born charges, as means over directions and each element's atoms, are 2.75 for Ba, 3.04 for Sn and −2.26 for S. A line's dipole needn't follow from the mean Born charges, since their principal values run from −2.93 to −1.65 for S.", "An imaginary frequency means that in r²SCAN+rVV10 the crystal would distort along that vibration. Moving the atoms along the vibration at 30i cm⁻¹ would lower the space group to I4cm."]}, "run_times": {"this_property": ["r²SCAN+rVV10 finite-difference Γ-point phonons with their ground state (18 atoms, 32 k-points): 83 s on 16 vCPUs (Intel Xeon).", "r²SCAN DFPT permittivity and Born charges with their ground state (18 atoms, 32 k-points, further k-points of its own for the field's response): 29 s on 16 vCPUs (AMD EPYC).", "Together these used 30 vCPU-minutes."]}}